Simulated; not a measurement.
{"formula": "Pd7SnP2Te2", "space_group": "I4/mmm", "property": "electric field gradients and quadrupole couplings", "method": {"name": "r²SCAN", "program": "dft", "known_error": "In our tests on 74 crystals, 83 quadrupole couplings of various elements lay typically 10% from the measured ones, and within 25% four times in five, though small ones can be far off."}, "notes": ["The gradients are for atoms at rest. Vzz is the tensor's principal value of largest size. A site's number counts its element's sites in the structure's order.", "Spin–orbit coupling is left out, which can move the gradients at and beside Sn and Te. In our tests it moved some heavy elements' by next to nothing, and Bi's in Bi₂Se₃ by over half."], "caution": "Some of these results are doubtful; see the notes after them.", "values": {"sites": {"Pd1": {"Vzz_1e21_V_per_m2": null}, "Pd2": {"Vzz_1e21_V_per_m2": null}, "Pd3": {"Vzz_1e21_V_per_m2": null}, "Sn": {"Vzz_1e21_V_per_m2": 5.19, "asymmetry": 0.0}, "P": {"Vzz_1e21_V_per_m2": -3.62, "asymmetry": 0.0, "Vzz_axis": "along c (towards a neighbouring Pd)"}, "Te": {"Vzz_1e21_V_per_m2": -16.9, "asymmetry": 0.0}}}, "structure": {"cell": {"a": 3.94, "c": 28.702}, "sites": [["Pd", "2a", 0, 0, 0], ["Pd", "4e", 0, 0, 0.198], ["Pd", "8g", 0, 0.5, 0.0735], ["Sn", "2b", 0, 0, 0.5], ["P", "4e", 0, 0, 0.118], ["Te", "4e", 0, 0, 0.2926]], "relaxed_in": "r²SCAN", "starting_structure": "a calculated one from the Alexandria database"}, "ground_state": {"method": "r²SCAN", "program": "dft", "energy_above_hull_meV_per_atom": 38, "magnetic_order": "none"}, "notes_on_the_results": {"notes": ["In 10²¹ V/m², Vzz comes out as −5.32 (asymmetry 0.00) at Pd1, −3.17 (asymmetry 0.00) at Pd2 and −2.9 (asymmetry 0.64) at Pd3. That isn't given as a value, since it's what is left of large parts that cancel, on which our codes have disagreed.", "By Löwdin's projections, P's p orbital along the axis of Vzz holds 1.25 electrons, and the two across it 1.13 each on average. These counts move charge from anions to cations, so they compare only between sites with like neighbours, and to about 0.03 electron. In our tests an imbalance of under 0.2 electron followed the gradient poorly.", "At Sn and Te, a coarser mesh of k-points may change the gradient by up to a quarter, or by 0.04 × 10²¹ V/m² where it is small."]}, "run_times": {"this_property": ["r²SCAN single point with electric field gradients (12 atoms, 1,024 k-points): 16 s on 16 vCPUs (AMD EPYC).", "r²SCAN single point with electric field gradients (12 atoms, 400 k-points): 21 s on 4 vCPUs (AMD EPYC).", "r²SCAN single point (12 atoms, 400 k-points): 31 s on 4 vCPUs (AMD EPYC).", "Together these used 7.7 vCPU-minutes."]}}